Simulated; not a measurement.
{"formula": "Al2Si4O10(O2)", "space_group": "P-1", "property": "lattice thermal conductivity", "of": {"temperature_K": 300}, "method": {"name": "the phonons' Boltzmann equation with three-phonon, four-phonon and isotope scattering, and wave-like tunnelling between branches, on forces from r²SCAN+rVV10", "program": "The DFT code, phono3py 4.13 and FourPhonon 1.3, with our own scripts for the force constants", "known_error": "In our test of r²SCAN+rVV10 near 300 K on 14 crystals of layers or chains, and none of molecules, it was typically a factor of 1.4 from the measured value, and mostly too high."}, "notes": ["The crystal is taken as perfectly ordered, and any mixing of its elements on one kind of site, as in a solid solution, would usually lower the conductivity, and greatly if their masses differ widely.", "The conductivity is a mean over directions, for the perfect lattice as it is at 0 K, whether or not that survives to this temperature.", "The force constants were fitted to the forces in 142 randomly displaced supercells, with Born charges found by perturbation theory with r²SCAN.", "Across weak bonds the value is the least sure: in three layered crystals, other random supercells moved it by 11 to 24%, and the ratio of the best direction to the worst by up to 37%.", "The strongest bonds set the cubic forces' share, which says little of a loosely held atom.", "The carriers' medians are weighted by the heat that each mode carries, and that of the free path needn't be the product of the other two. These medians follow whichever modes still carry the heat, so more scattering can raise them.", "The carriers' speed along a direction is only its part that way, and the figures that name no direction are of the mean.", "Branches are counted from the lowest at each wavevector.", "The phonons' mesh has 405 wavevectors, and a listed mode's share of the heat is that of all its equivalent wavevectors together. The modes nearest Γ also stand for the longer waves that the mesh misses, so their shares, and those of the lowest frequencies, depend on the mesh.", "Tunnelling between branches is in the conductivity, and is left out of the shares of the heat and of the medians.", "The grains' walls are taken to scatter every phonon. The values by axis within one grain have the bulk crystal's tunnelling.", "An element's sites are numbered in the order in which the structure lists them.", "Wavevectors q are in the reciprocal axes of the conventional cell.", "The remaining notes are on the crystal's structure and ground state.", "The gap in r²SCAN+rVV10 is typically 20 to 30% too narrow, by our tests."], "structure": {"cell": {"a": 5.214, "b": 5.222, "c": 9.274, "alpha": 85.96, "beta": 79.53, "gamma": 60.08}, "sites": [["Al", "2i", 0.1857, 0.1854, -0.0002], ["Si", "2i", 0.2394, 0.5065, 0.7033], ["Si", "2i", 0.4151, 0.1499, 0.2978], ["O", "2i", 0.0569, 0.9217, 0.072], ["O", "2i", 0.0624, 0.2839, 0.3643], ["O", "2i", 0.1394, 0.4959, 0.8802], ["O", "2i", 0.3937, 0.174, 0.6367], ["O", "2i", 0.4724, 0.6288, 0.6655], ["O", "2i", 0.4591, 0.1028, 0.1205]], "relaxed_in": "r²SCAN+rVV10", "starting_structure": "a calculated one from the Alexandria database"}, "values": {"conductivity_W_per_m_K": 20, "conductivity_by_axis_W_per_m_K": {"a": 27, "b": 28, "c": 3.1}, "principal_conductivities_W_per_m_K": [2.4, 26, 31], "isotopically_pure_conductivity_W_per_m_K": 20, "conductivity_in_100_nm_grains_W_per_m_K": 13, "conductivity_by_axis_within_one_100_nm_grain_W_per_m_K": {"a": 18, "b": 19, "c": 1.8}, "frequency_below_which_heat_is_carried_in_100_nm_grains_cm-1": {"50%": 138, "90%": 322}, "percent_of_heat_by_the_lowest_three_branches_in_100_nm_grains": 53, "lattice_thermal_diffusivity_mm2_per_s": 9.4, "isochoric_heat_capacity_MJ_per_m3_K": 2.09, "heat_carriers": {"median_free_path_nm": 39, "median_speed_km_per_s": 4.2, "median_lifetime_ps": 7.7, "percent_of_heat_capacity_that_carries_half_the_heat": 3.0}, "heat_carriers_along_the_best_direction": {"median_speed_km_per_s": 3.7, "median_lifetime_ps": 8.5, "percent_of_heat_capacity_that_carries_half_the_heat": 1.8}, "heat_carriers_along_the_worst_direction": {"median_speed_km_per_s": 2.0, "median_lifetime_ps": 33, "percent_of_heat_capacity_that_carries_half_the_heat": 0.12}, "frequency_below_which_heat_is_carried_cm-1": {"50%": 110, "90%": 277}, "percent_of_heat_by_frequency_cm-1": {"0 to 50": 13, "50 to 100": 34, "100 to 150": 20, "150 to 200": 13, "200 to 250": 7, "250 to 300": 4, "300 to 350": 3, "350 to 400": 2, "over 400": 3}, "percent_of_heat_by_branch": {"1": 22, "2": 25, "3": 17, "4": 4, "5": 7, "6": 4, "7 to 54": 21}, "modes_that_carry_the_most_heat": [{"branch": 1, "at": "q = (1/9, 1/9, 0)", "equivalent_wavevectors": 2, "frequency_cm-1": 29, "speed_km_per_s": 4.1, "lifetime_ps": 77, "percent_of_heat": 1.3}, {"branch": 2, "at": "q = (0, 0, 1/5)", "equivalent_wavevectors": 2, "frequency_cm-1": 23, "speed_km_per_s": 3.0, "lifetime_ps": 120, "percent_of_heat": 1.0}, {"branch": 3, "at": "q = (1/9, 0, 0)", "equivalent_wavevectors": 2, "frequency_cm-1": 69, "speed_km_per_s": 8.0, "lifetime_ps": 16, "percent_of_heat": 1.0}, {"branch": 1, "at": "q = (0, 1/9, 0)", "equivalent_wavevectors": 2, "frequency_cm-1": 30, "speed_km_per_s": 4.1, "lifetime_ps": 59, "percent_of_heat": 1.0}, {"branch": 2, "at": "q = (1/9, −1/9, 0)", "equivalent_wavevectors": 2, "frequency_cm-1": 71, "speed_km_per_s": 4.8, "lifetime_ps": 58, "percent_of_heat": 1.0}, {"branch": 3, "at": "q = (0, 1/9, 0)", "equivalent_wavevectors": 2, "frequency_cm-1": 70, "speed_km_per_s": 7.7, "lifetime_ps": 17, "percent_of_heat": 1.0}, {"branch": 3, "at": "q = (1/9, 1/9, 0)", "equivalent_wavevectors": 2, "frequency_cm-1": 71, "speed_km_per_s": 8.1, "lifetime_ps": 15, "percent_of_heat": 1.0}, {"branch": 2, "at": "q = (0, 1/9, 0)", "equivalent_wavevectors": 2, "frequency_cm-1": 41, "speed_km_per_s": 4.4, "lifetime_ps": 48, "percent_of_heat": 0.9}], "heat_capacity_weighted_anharmonic_linewidth_percent_of_frequency": 0.99, "cubic_forces_at_classical_thermal_displacements_percent_of_harmonic": 13, "four_phonon_percent_of_heat_carrying_phonons_scattering": 8, "tunnelling_percent_of_conductivity": 2}, "ground_state": {"method": "r²SCAN+rVV10", "program": "dft", "energy_above_hull_meV_per_atom": 82, "magnetic_order": "none"}, "notes_on_the_results": {"notes": ["The direction of the lowest principal value lies 1° from the normal to a and b.", "The conductivity would be 10% higher without four-phonon scattering, and 7% lower in the relaxation-time approximation.", "Our own correction for the longest sound waves, which phono3py's mesh samples poorly, gives 9% of the conductivity.", "Tunnelling isn't calculated again for the mean values without four-phonon scattering, with one isotope of each element and in grains, but is held at 0.45 W/(m K).", "By the fitted force constants, the lowest optical mode at Γ is 105 cm⁻¹, moving the atoms mostly along a, with 52% of its kinetic energy on O (18% on O2 and 16% on O5) and 47% on Si (25% on Si1 and 23% on Si2); and the lowest mode of the waves that double the cell, at q = (0, 0, 1/2), is 19 cm⁻¹, moving the atoms mostly along a, with 53% of its kinetic energy on O, 31% on Si (16% on Si2 and 15% on Si1) and 16% on Al. Under 40 cm⁻¹ the fit can be off by tens of cm⁻¹, and can hide a weak instability.", "A separate calculation of its harmonic spectrum, by frozen waves, found no imaginary mode at its own wavevectors."]}, "run_times": {"this_property": ["Drawing of randomly displaced supercells: 4 s on 4 vCPUs (Intel Xeon).", "r²SCAN+rVV10 single point, 87 runs: from 8 s (54 atoms, 6 k-points) to 86 s (72 atoms, 2×2×2 k-mesh) on 4 vCPUs, summing to 41 min.", "r²SCAN+rVV10 single point (90 atoms, 2×2×2 k-mesh): 3 s on one H100 GPU.", "r²SCAN+rVV10 single point, 58 runs: from 5 s (54 atoms, 2×2×2 k-mesh) to 36 s (90 atoms, 2×2×2 k-mesh) on 16 vCPUs, summing to 8.8 min.", "r²SCAN DFPT permittivity and Born charges with their ground state (18 atoms, 60 k-points, further k-points of its own for the field's response): 16 s on 4 vCPUs (Intel Xeon 6975P-C).", "phono3py and FourPhonon, phonon Boltzmann transport with three-phonon scattering and randomly sampled four-phonon processes, after a fit of force constants to given forces (18 atoms, 405 three-phonon q-points): 15 min on 16 vCPUs (AMD EPYC).", "Together these used 9.1 vCPU-hours and 3 s of an H100."]}}